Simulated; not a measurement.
{"film": "amorphous In–Zn oxide (In:Zn = 1:5)", "defect": "one H in an oxygen vacancy", "series": "Single H atoms in oxygen vacancies in amorphous In–Zn oxide (In:Zn = 1:5), from site to site", "method": "Plane-wave PAW DFT in our DFT code, at the one k-point (¼, ¼, ¼) and at the film's own fixed lattice. r²SCAN found the structures, with the middle of a smooth cutoff at 330 eV in the searches and then at 540 eV. HSE06, DD-PBE0 and HISS are single points at those structures, at 510 eV. DD-PBE0 has 1/ε∞ = 0.253 of exact exchange, by the film's calculated ε∞, and HISS is a double range-separated hybrid. An even number of electrons was relaxed without spin, and then tested for a lower magnetic state in r²SCAN, but in the hybrids only at saddles with a narrow gap. \"HSE06, relaxed\" is no single point, but has each structure converged again in HSE06. At each charge DFT relaxed starting structures about the site, and for a full shell that stayed there a learned potential proposed more. The lowest form at the site was taken, which needn't be the lowest in the cell. Where hops were searched, it then settled, step by step, into any lower minimum that it reaches with its electrons kept, either over less than 0.2 eV or, if that minimum is no hop away, by a way no higher than its lowest hop. Values are for the settled form unless they say otherwise. Only forms with the H on metal were searched, and a hydroxyl beside trapped electrons may lie lower. Further electrons count as the defect's if a metal within 4.2 Å of the H has a good share of them, so their trap may be a new bond beside it. Some starts at −1 moved metals or an O by 1 to 3 Å to make room for one, and how fast such a form arises is unknown. The learned potential followed up only the first round of those starts, and only where that gave a new or lower form. A formation energy has the Fermi level at the conduction edge, counts O from ½O₂ and H from ½H₂ at rest, and has Kumagai and Oba's correction for a charge's images. A level (q/q′) is the Fermi level at which those charges tie. Levels are counted from the same method's conduction edge in the perfect cell, with its atoms at rest, so a negative one is in the gap and a positive one in the band. That edge is at Γ, from a 2×2×2 mesh. Electrons that spread over more than a quarter of the atoms are the band's, and give no value. Atoms' shares and charges, lengths and harmonic wavenumbers are r²SCAN's. A free energy adds the ideal gas and three modes for each atom that comes or goes, and no other change in the film's vibrations or edges. To see whether the glass itself had relaxed, each full shell's form was undone, with any missing O put back in the best of up to 25 holes. A form one hop away wasn't, and may include such a gain. It's the end of one of the lowest few hops, and others may end lower. In, Ga and Zn count as bonded to O within 2.65, 2.35 and 2.5 Å, and to H within 2.45, 2.2 and 2.25. A bond to O is broken or made if it passes that by 0.15 Å on both sides. Coordinates are in Å from the O, the vacant site, the H or the middle of two H.", "film's_making": "The film is modelled by 6 cubic, periodic and stoichiometric cells of 150 atoms, with no surface and no hydrogen of their own. A learned potential cooled each from a melt, at 30 K/ps from 1,900 to 700 K, at no pressure. Most compositions were cooled more slowly, but those like this one then tend to crystallise. 2 more of this film's cells were dropped for beginning to crystallise. r²SCAN relaxed the cells to zero pressure, though a cube keeps a shear stress of about 1 GPa, and aged them: it put a vacancy (neutral, and +2) or a proton at each O, or a hydride beside each metal atom, relaxed, undid that and relaxed again, and kept any form that was over 0.04 eV lower with no O–O or metal–metal bond. A wider search can still find lower ones. A sputtered or ALD film isn't made so, and its structure may differ.", "known_errors": "At 34 sites r²SCAN's search was repeated with twice the effort and another seed. Of their 60 forms, 49 kept their energy within 0.05 eV. Seven came out lower, by up to 0.4 eV (about 30% of r²SCAN's gap), and four higher, by up to 0.75. Forms in five compositions were relaxed again in cells eight times as large, in r²SCAN at the lower cutoff and with no new search. Some bare vacancies then gave their electrons to the band, and fell by 0.4 to 1.5 eV (30% of r²SCAN's gap or more), so the small cell can hold forms that a film wouldn't. They were all three neutral ones whose filled level lay within 0.3 eV of the conduction edge, three of 13 from there to 0.7, and seven of nine at +1 within 0.6, but none of 13 deeper forms. With electrons kept at the defect, 39 levels moved by 0.05 eV (root mean square; 4% of that gap), and 81 formation energies by 0.06, but 20 others, in which more than five atoms move over 0.5 Å, by 0.18 (15%). At the same structures, 16 r²SCAN levels differed in VASP by 0.04 eV, and 40 formation energies by 0.07 (root mean squares; 3 and 5% of the gap). From each method's conduction edge, 29 levels lay on average 0.57 eV higher in r²SCAN than in the RPA with G₀W₀'s edge, and 0.40 higher in HSE06 (19 and 14% of G₀W₀'s gap). DD-PBE0's and HISS's differed from the RPA's by 2 and 5% of it (root mean squares), though their gaps are 17% wider. Those tests were made before starts that rearrange the film were added at −1. With about twice the starts, that form's energy then stayed within 0.05 eV at 11 of 16 sites, fell at two, by up to 0.7 eV (about half of r²SCAN's gap), and rose at three, by up to 0.5. In cells eight times as large, 20 forms with two electrons trapped beside one H were relaxed again too. Five of the nine whose filled level lay over r²SCAN's conduction edge or within 0.3 eV of it gave them to the band, but none of 11 deeper ones. With their electrons kept, their levels moved by 0.05 eV (root mean square; 3% of r²SCAN's gap). ", "lab_check": "We found no measured thermodynamic level or formation energy of this defect in an amorphous film, so those and their trends with composition are unchecked. In crystalline ZnO, r²SCAN makes H on an O site a shallow donor, as is observed. Five of hydrogen's harmonic wavenumbers in crystalline ZnO and In₂O₃ were 5.3% from measured ones in r²SCAN (root mean square, with the stretches' anharmonicity taken out), which just misses our bar of 5%. This defect's two were 8% low and 5% high. HSE06's gap of amorphous InGaZnO₄ is 21% under measured ones, and DD-PBE0's and HISS's are 8 to 9% over.", "cell": {"atoms": "In12 Zn60 O78", "side_Å": 12.24, "film's_density_g/cm³": 5.92}, "site": "cell 2, site 94 (Zn4), an O that was chosen at random, apart from its cell's others", "that_O_in_the_perfect_film": {"its_metals_(and_how_many_O_each_has)": "Zn at 1.93 Å (4 O), Zn at 1.99 Å (4 O), Zn at 2.04 Å (4 O), Zn at 2.07 Å (5 O)", "Bader_charge_e": -1.29, "electron's_potential_energy_over_the_mean_at_O_eV": 0.25, "atoms_within_3.5_Å_xyz": "O 0.00 0.00 0.00; Zn 1.32 0.10 -1.40; Zn -0.98 -1.73 -0.01; Zn 0.77 -0.68 1.76; Zn -1.09 1.74 -0.27; O -0.93 -1.61 2.00; O 0.01 2.65 1.22; O 2.24 1.77 -0.83; O -2.72 1.06 0.84; O 2.17 -1.72 -1.54; O 0.51 -0.45 -3.12; Zn -2.30 -0.25 2.23; O 0.19 -3.21 -0.46; O -1.24 2.06 -2.25; O 1.62 0.83 2.82; In 2.11 2.31 1.26; O -2.80 -1.82 -0.57; O 2.37 -1.78 1.71; Zn -0.25 1.80 2.97"}, "cell's_gap_eV": {"r²SCAN": 0.86, "HSE06": 1.95, "DD-PBE0": 2.67, "HISS": 2.81, "HSE06, relaxed": 1.99}, "calculated_static_permittivity_in_the_correction": 12.1, "charges": [{"charge": "+1", "starting_structures": "28", "hydrogen_is": "H on metal", "hydrogen": [{"nearest_O_Å": 2.889, "its_metals": "Zn at 1.71 Å (3 O), Zn at 1.75 Å (3 O)", "Bader_charge_e": -0.46}], "from_the_chosen_site_Å": 0.57, "film's_change": {"furthest_move": "O by 1.10 Å", "move_over_0.5_Å": "6 O and 4 Zn", "bonds_broken": "2 In–O and 4 Zn–O", "bonds_made": "1 In–O and 3 Zn–O"}, "atoms_within_3.5_Å_xyz": "H 0.00 0.00 0.00; Zn -0.60 -1.48 0.61; Zn 1.56 0.00 -0.79; Zn -0.91 2.07 0.10; O 1.08 0.25 -2.67; O -0.33 -1.28 2.58; O -2.35 1.23 1.34; O -2.54 -1.59 0.23; O 2.47 1.75 -0.32; O -1.04 2.26 -1.83; O 0.27 2.62 1.65; O 0.42 -3.08 0.28; O 2.28 -1.83 -1.19; O 2.73 -0.97 1.43; Zn -1.86 -0.06 2.73; Zn 1.56 -0.84 2.93; In -0.77 0.66 -3.33", "H's_wavenumbers_cm⁻¹": [1368, 941, 580], "formation_energy_eV": {"r²SCAN": 2.13, "HSE06": 2.02, "DD-PBE0": 2.34, "HISS": 2.38, "HSE06, relaxed": 2.04}, "of_which_the_images'_correction_in_r²SCAN_eV": 0.03, "to_add_for_a_free_energy_eV": {"note": "Those two gases can't be in equilibrium together. In H₂, water sets a far lower potential for O, which wasn't calculated."}}, {"charge": "0", "starting_structures": "5, of which 5 gave electrons to the conduction band", "no_form": "r²SCAN found none here, and the hybrids weren't tried."}, {"charge": "−1", "starting_structures": "73, of which 50 gave electrons to the conduction band and 3 trapped their charge elsewhere in the film", "hydrogen_is": "H on metal", "hydrogen": [{"nearest_O_Å": 2.897, "its_metals": "Zn at 1.71 Å (3 O), Zn at 1.76 Å (3 O)", "Bader_charge_e": -0.47}], "trapped_electrons": {"of_the_highest_filled_level": "Zn with 2 O has 23% (and gains 0.74 e), Zn with 4 O has 5% (and gains 0.12 e)", "closest_of_those_metals": "Zn–Zn at 2.73 Å, against 3.29 in the perfect film"}, "from_the_chosen_site_Å": 0.41, "film's_change": {"furthest_move": "O by 1.32 Å", "move_over_0.5_Å": "1 O and 3 Zn", "bonds_broken": "3 Zn–O", "bonds_made": "1 In–O and 2 Zn–O"}, "atoms_within_3.5_Å_xyz": "H 0.00 0.00 0.00; Zn 1.37 0.20 -1.01; Zn -0.81 -1.51 0.40; Zn -1.04 2.13 -0.02; O 0.69 -0.31 -2.80; Zn 0.95 -0.67 2.67; O -2.46 1.23 1.15; O -2.53 -1.52 -0.49; O 2.30 -1.56 -1.13; O 2.34 1.86 -0.48; O 0.34 -3.02 -0.08; O 0.20 2.73 1.47; O -1.06 2.21 -1.98; Zn -2.10 -0.16 2.60; O -1.89 -2.05 2.00; In 0.75 -2.60 -2.22", "H's_wavenumbers_cm⁻¹": [1343, 868, 534], "trapped_electrons'_Kohn–Sham_level_eV": {"r²SCAN": 0.47, "HSE06": 0.11, "DD-PBE0": -0.52, "HISS": -0.16, "HSE06, relaxed": -0.1}, "formation_energy_eV": {"r²SCAN": 5.25, "HSE06": 5.04, "DD-PBE0": 4.77, "HISS": 5.32, "HSE06, relaxed": 5.0}, "of_which_the_images'_correction_in_r²SCAN_eV": 0.08, "to_add_for_a_free_energy_eV": {"for its H, against 0.05 bar of H₂": {"100 °C": 0.28}, "note": "Those two gases can't be in equilibrium together. In H₂, water sets a far lower potential for O, which wasn't calculated."}}], "level_(+1/−1)_from_the_conduction_edge_eV": {"r²SCAN": 1.56, "HSE06": 1.51, "DD-PBE0": 1.22, "HISS": 1.47, "HSE06, relaxed": 1.48}, "stable_charge_at_the_conduction_edge,_before_any_hop": {"r²SCAN": "+1", "HSE06": "+1", "DD-PBE0": "+1", "HISS": "+1", "HSE06, relaxed": "+1"}, "those_methods_agree_on_it": true, "formation_energy_of_this_site's_vacancy_with_no_H,_before_any_settling_elsewhere,_by_charge_eV": {"+2": {"r²SCAN": 2.49, "HSE06": 2.66, "DD-PBE0": 3.31, "HISS": 3.6, "HSE06, relaxed": 2.69}, "0": {"r²SCAN": 3.73, "HSE06": 3.54, "DD-PBE0": 3.56, "HISS": 4.0, "HSE06, relaxed": 3.53}}, "energy_of_filling_it_from_H₂,_for_each_H,_with_electrons_at_the_conduction_edge_eV": {"from charge 0 to +1": {"r²SCAN": -1.6, "HSE06": -1.52, "DD-PBE0": -1.23, "HISS": -1.62, "HSE06, relaxed": -1.49}, "from charge +2 to +1": {"r²SCAN": -0.36, "HSE06": -0.64, "DD-PBE0": -0.97, "HISS": -1.21, "HSE06, relaxed": -0.65}}, "notes": ["At charge −1, in r²SCAN, HSE06, HISS and relaxed HSE06, the highest filled level lies over the conduction edge or within 0.3 eV of it, so in a larger cell the band may take its electrons."], "note_on_the_runs": "A run of rough relaxations has up to four, with the time of all and the steps of the longest.", "run_times": ["rough r²SCAN relaxations of a search, in our DFT code, 55 runs (150 atoms): 54 to 2,268 s each on 4 vCPUs (AMD EPYC, Intel Xeon).", "relaxations with a learned potential, and not DFT, 2 runs (150 atoms): 3 to 5 s each on one shared H100.", "r²SCAN relaxation and single point, in our DFT code, 4 runs (150 atoms): 142 to 520 s each on 8 vCPUs (AMD EPYC, Intel Xeon).", "single points in HSE06, DD-PBE0, HISS, with the search for lower states, in our DFT code, 3 runs (150 atoms): 47 to 57 s each on one H100.", "HSE06 relaxation and single point, in our DFT code, 3 runs (150 atoms): 25 to 28 s each on one H100.", "r²SCAN force constants by finite differences, in our DFT code, 3 runs (150 atoms): 160 to 228 s each on 8 vCPUs (AMD EPYC, Intel Xeon).", "the molecule O₂ in each method, in our DFT code (2 atoms): 44 s on one H200.", "the molecule H₂ in each method, in our DFT code (2 atoms): 64 s on one H200.", "single points in r²SCAN, HSE06, DD-PBE0, HISS, with the search for lower states, in our DFT code (150 atoms): 101 s on one H100.", "single points in HSE06, with the search for lower states, in our DFT code (150 atoms): 36 s on one H100."]}